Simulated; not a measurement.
{"material": "amorphous Si₃₁Al₂₃Sr₂₃Zr₂₃ oxynitride with 44% N", "nominal_atomic_percent": {"Al": 9.76, "N": 25.33, "O": 32.24, "Si": 13.15, "Sr": 9.76, "Zr": 9.76}, "how_its_cells_were_made": "The learned potential PET-MAD-S 1.6 cooled 6 melts of about 100 atoms (starting temperature 3800 to 4500 K) at 84 to 99 K/ps, with its pressure corrected to DFT's, to 45% of their starting temperature, and then to 300 K in a few ps. VASP, in r²SCAN+rVV10 without spin, then relaxed each glass's atoms and volume at 0 K. Springs kept the hot anions from pairing. So fast a quench leaves more disorder than a real glass has, and the composition may really crystallise or unmix.", "cell": "Number 3 of 6. One cell's values scatter about the glass's.", "atoms_in_the_cell": {"Al": 9, "N": 25, "O": 32, "Si": 13, "Sr": 10, "Zr": 10}, "structure": {"method": "A learned potential's quench, last relaxed in r²SCAN+rVV10 by our DFT code.", "cubic_cell_side_angstrom": 11.031, "positions_angstrom": {"Al": [[2.3, 9.42, 10.7], [5.2, 9.02, 2.7], [6.24, 2.53, 9.04], [0.3, 0.47, 6.22], [4.04, 11.01, 1.69], [10.99, 4.33, 0.61], [1.11, 0.65, 9.25], [0.56, 2.82, 3.14], [3.53, 6.72, 5.94]], "N": [[8.85, 10.54, 3.53], [0.01, 2.44, 7.16], [1.87, 0.3, 7.56], [8.63, 4.86, 8.86], [10.86, 5.29, 7.49], [1.1, 4.33, 9.98], [6.75, 8.99, 3.53], [1.5, 10.48, 4.97], [1.59, 7.36, 8.18], [1.23, 3.3, 1.43], [4.3, 1.74, 1.56], [5.58, 10.02, 1.16], [10.48, 1.49, 2.55], [5.11, 1.28, 9.78], [5.0, 0.3, 7.01], [2.39, 1.65, 10.21], [3.71, 9.19, 9.33], [1.93, 7.84, 0.52], [3.16, 8.46, 5.72], [10.46, 9.89, 6.98], [0.11, 7.57, 5.81], [3.73, 3.73, 10.79], [9.54, 3.45, 11.0], [7.85, 5.65, 0.61], [7.77, 8.73, 10.96]], "O": [[10.58, 1.36, 9.66], [4.18, 6.56, 7.62], [5.62, 7.45, 9.53], [7.04, 10.19, 8.51], [3.92, 10.13, 3.46], [7.38, 10.74, 5.87], [3.38, 6.27, 9.91], [6.91, 3.4, 10.44], [5.1, 3.16, 4.55], [7.24, 1.69, 7.78], [2.75, 3.5, 7.21], [4.34, 7.64, 2.04], [7.14, 4.91, 5.3], [2.56, 10.43, 1.04], [2.41, 5.94, 2.42], [4.76, 5.81, 5.15], [10.11, 1.22, 5.17], [5.88, 4.99, 2.92], [10.9, 6.01, 0.9], [8.95, 7.4, 7.49], [8.57, 8.46, 5.31], [0.97, 9.97, 9.71], [7.86, 0.91, 1.01], [2.02, 8.38, 3.19], [9.37, 7.88, 2.33], [8.11, 2.17, 3.82], [1.9, 2.63, 4.35], [10.9, 4.12, 4.21], [10.19, 7.05, 9.65], [1.99, 5.74, 5.9], [9.84, 10.36, 0.68], [5.46, 3.99, 8.3]], "Si": [[9.82, 8.45, 6.37], [9.33, 1.11, 3.75], [8.2, 4.41, 10.52], [2.64, 9.39, 4.42], [2.04, 3.2, 10.94], [9.64, 6.15, 8.35], [5.71, 4.64, 4.53], [7.81, 9.76, 4.61], [6.65, 0.19, 7.27], [0.87, 6.51, 6.88], [2.71, 7.44, 1.98], [4.03, 7.52, 9.0], [4.07, 1.99, 10.93]], "Sr": [[0.27, 10.0, 2.55], [7.68, 6.66, 3.58], [9.49, 9.82, 9.3], [8.52, 2.96, 5.98], [6.65, 2.68, 2.05], [0.28, 6.42, 3.5], [3.43, 3.83, 2.73], [5.35, 5.82, 0.55], [3.73, 1.23, 5.15], [6.61, 6.08, 7.43]], "Zr": [[1.22, 6.57, 10.15], [9.75, 1.35, 0.63], [7.85, 9.98, 1.68], [1.09, 3.67, 5.96], [3.6, 4.45, 8.68], [3.78, 0.24, 8.49], [10.51, 3.42, 8.84], [6.05, 9.43, 10.2], [1.56, 9.24, 7.06], [9.12, 7.18, 0.51]]}}, "density": {"method": "The volume that VASP's r²SCAN+rVV10 gave after the learned potential's quench.", "known_error": "It was 4% from the measured density (root mean square) in 45 oxide glasses and dense films.", "g_per_cm3": 4.03}, "thermal_conductivity": {"method": "Calculated by the harmonic theory of Allen and Feldman, in r²SCAN+rVV10 without spin, by our plane-wave PAW DFT code. That relaxed the cell's atoms again at its volume, to 0.003 eV/Å, and found its force constants by perturbation theory, at 500 eV and Γ. They were interpolated to 4×4×4 wavevectors, with the long-ranged forces of the Born charges. A mode's diffusivity sums its couplings to the others by the heat flux, and we gave that sum's delta function a Gaussian's standard deviation of 1.3 meV, which is four spacings of the lower half of the modes. The modes have Bose–Einstein statistics, and the structure is frozen at every temperature. Anharmonicity, the long free paths of sound waves, any electrons' heat and a film's interfaces are left out.", "known_error": "It usually reads low, and it failed its check on films. For about 55 bulk oxide glasses at room temperature, it gave a median 0.8 of the measured value, and 0.65 to 1.1 for eight in ten. About a quarter of those were measured as diffusivities, which we multiplied by our own heat capacities. For 19 oxide and nitride films the median was 0.8 too, but that range was 0.5 to 1.6, and it predicted the changes between one laboratory's films no better than assuming none. In–Zn and In–Ga–Zn oxides read 0.45 to 0.75, and no oxide of Hf or Zr could be checked. Other temperatures are nearly unchecked, and the cold values can be much lower still, as Si₃N₄'s was at 100 K.", "at_300_k_w_per_m_k": 0.745, "along_x_y_and_z_at_300_k_w_per_m_k": [0.738, 0.713, 0.785], "by_temperature_w_per_m_k": {"100 K": 0.387, "150 K": 0.525, "200 K": 0.623, "250 K": 0.693, "300 K": 0.745, "400 K": 0.813, "500 K": 0.853, "600 K": 0.878}}, "dielectric_response": {"method": "Perturbation theory in r²SCAN+rVV10 by our DFT code, on a shifted 2×2×2 mesh, with the ions' part from the harmonic modes at Γ. One soft mode can dominate that part in a cell.", "known_error": "These weren't themselves checked against measurements. In 356 oxide cells both constants were a median 2% above those of a method in VASP, whose static constant erred by about 25% against measured oxides. That one was 1.6 to 1.8 times too high for five of nine films with much La or Zr, and only 0.4 to 0.6 of the four highest measured constants, those of Nb₂O₅, SrTa₂O₆, LaLuO₃ and a bismuth borate.", "electronic_dielectric_constant": 3.95, "static_dielectric_constant": 12.5, "mean_born_charges_e": {"Al": 2.69, "N": -2.54, "O": -2.16, "Si": 3.12, "Sr": 2.56, "Zr": 4.21}}, "run_times": ["r²SCAN+rVV10 relaxation, perturbation theory with a field and Allen–Feldman sums in our DFT code (99 atoms): 514 s on 16 vCPUs (AMD EPYC)."]}